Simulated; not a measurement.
{"formula": "Ca8IrGa2", "space_group": "C2/m", "property": "Mössbauer parameters", "of": {"nucleus": "193Ir"}, "method": {"name": "r²SCAN", "program": "dft", "known_error": "These runs use's own PAW data, which differ from the ground state's."}, "notes": ["Spin–orbit coupling is left out, which can move the gradients at and beside Ir. In our tests it moved some heavy elements' by next to nothing, and Bi's in Bi₂Se₃ by over half."], "structure": {"cell": {"a": 18.282, "b": 5.236, "c": 7.078, "beta": 107.77}, "sites": [["Ca", "4i", 0.0937, 0, 0.4208], ["Ca", "4i", 0.1553, 0, 0.9548], ["Ca", "4i", 0.2911, 0, 0.6981], ["Ca", "4i", 0.4722, 0, 0.1981], ["Ir", "2a", 0, 0, 0], ["Ga", "4i", 0.3168, 0, 0.2911]], "relaxed_in": "r²SCAN", "starting_structure": "a calculated one from the Alexandria database"}, "values": {"sites": {"Ir": {"isomer_shift_mm_per_s": 1.77, "quadrupole_splitting_mm_per_s": 1.08, "Vzz_1e21_V_per_m2": 6.94, "asymmetry": 0.17, "Vzz_axis": "at 24° to its shortest bond (to Ca)"}}}, "ground_state": {"method": "r²SCAN", "program": "dft", "energy_above_hull_meV_per_atom": 46, "magnetic_order": "none"}, "notes_on_the_results": {"notes": ["The parameters are for atoms at rest. Velocities are for the γ ray of 73 keV. The splitting has the sign of eQVzz, for the ground level's tabulated quadrupole moment Q of +751 mb (Stone, IAEA, INDC(NDS)-0833, 2021).", "By Löwdin's projections in the DFT code, Ir's d orbitals hold 8.36 electrons, and dxy + dx²−y² − (dxz + dyz)/2 − dz² is −0.02, with z along the axis of Vzz. These counts move charge from anions to cations, so they compare only between sites with like neighbours, and to about 0.03 electron. A positive imbalance makes Vzz more positive, but uneven p orbitals, which aren't counted, often outweigh it.", "The isomer shift is against Ir metal, from the density at the nucleus by a straight line that is fitted to the measured shifts of 7 sites. So few sites make the known error itself unsure, and five of them are complex ions, which we calculated in salts of our own choice."]}, "run_times": {"this_property": ["r²SCAN single point with electric field gradients (11 atoms, 648 k-points): 88 s on 4 vCPUs (Intel Xeon).", "r²SCAN single point with electric field gradients on a coarser k-mesh as a check (11 atoms, 315 k-points): 94 s on 4 vCPUs (Intel Xeon).", "r²SCAN single point (11 atoms, 315 k-points): 10 s on 16 vCPUs (AMD EPYC).", "Together these used 15 vCPU-minutes."]}}